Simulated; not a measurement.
{"material": "Ru(0001) on BaWO₄(101) (scheelite structure)", "family": "metal films on oxides and halides", "design": {"metal": "Ru(0001)", "substrate": "BaWO4(101)"}, "interface": "Ru(0001) on BaWO₄(101) (scheelite structure)", "metal_structure": "hcp", "model": "A clean film on a clean face, at 0 K. It is strained to a common cell with at least six of its atoms to a layer, and never to a smaller one or a multiple of that, even where the two lattices match, so it usually meets the face at many different sites. The work of adhesion is the work to part them, or twice the metal's surface energy if that is less. The contact angle follows from it by the Young–Dupré equation.", "method": "r²SCAN+rVV10 with PAW at 450 eV, in the DFT code. The learned potential PET-MAD searched for the face's reconstruction and the film's placing, and DFT relaxed the lowest that it found, with the ceramic's lower half held and the film's outer layers rigid. There is no dipole correction. Each material's crystal and surface energy, and an insulator's band edges, were calculated once beforehand, and aren't among this design's timed runs.", "check_against_measurements": {"summary": "The work of adhesion was compared with published wetting, mostly read at second hand (Harding 1970, Ogino 1973, Li 1992, Gladkikh 2015, and others). Nearly all is of liquid drops, whose works were divided by 0.78, the median ratio of the liquids' measured tensions to the calculated surface energies. On 46 pairs, changes were 0.73 J/m² off, against 0.84 for predicting none, but changes of substrate alone were no better than predicting none, and Fe, Co and Ni on silica came out about 1 J/m² too low. So the least change is supported only for a change of metal. A single contact angle, fitted to all pairs, does better, at 0.60. Pairs that reacted in the laboratory were left out, though some are allowed here, such as Ti on MgO. The angle was not scored, and the height and the barrier are unchecked. Three pairs that were found later, on Y₂O₃ and BaTiO₃, were missed by 0.4 to 0.6 J/m², and leave those figures nearly as they are. Only 16 of the listed crystals were compared, so the rest are unchecked, as are films of Sb, Bi and compounds.", "properties": {"work of adhesion": {"bar": "missed, with an error in a change of 0.73 J/m² where at most 0.45 was allowed, and 73% of signs right where 80% were needed", "least_change_taken_as_resolved": "0.8 J/m²"}}, "failed": {"a work of adhesion's change between two substrates": "an error in a change of 0.68 J/m², against a bar of 0.45 and 0.60 for predicting no change"}}, "warnings": ["There is no Hubbard U, and no spin unless the metal is a magnet, so electrons that pass to the oxide's cations are poorly described."], "work_of_adhesion_J_per_m2": 0.68, "work_to_part_J_per_m2": 0.68, "work_to_part_before_sides_relax_J_per_m2": 0.92, "work_to_part_by_PET_MAD_J_per_m2": 0.4, "given_back_as_sides_relax_J_per_m2": {"film": 0.06, "ceramic": 0.19}, "contact_angle_degrees": 142, "metal_surface_energy_J_per_m2": 3.24, "ceramic_surface_energy_mean_of_both_faces_J_per_m2": 0.69, "first_layer_above_highest_ceramic_atom_angstrom": 2.3, "first_layer_to_nearest_ceramic_atom": {"Ru–Ba": {"least_angstrom": 3.03, "mean_angstrom": 3.8, "film_atoms": 12, "film_atoms_near_the_least": 2, "near_means_within_angstrom": 0.35}, "Ru–O": {"least_angstrom": 2.26, "mean_angstrom": 3.05, "film_atoms": 12, "film_atoms_near_the_least": 4, "near_means_within_angstrom": 0.35}, "Ru–W": {"least_angstrom": 3.49, "mean_angstrom": 4.21, "film_atoms": 12, "film_atoms_near_the_least": 5, "near_means_within_angstrom": 0.35}}, "in_the_top_angstrom_of_a_cell_of_the_bare_face": "3 O and 1 Ba", "area_angstrom2": 77.3, "film_principal_strains": [0.0415, -0.0171], "angle_as_laid_between_film_shortest_in_plane_bond_and_face_shortest_repeat_degrees": 0.0, "k_mesh": [5, 2, 1], "electron_barrier_with_HSE06_edges_eV": 1.95, "ceramic_HSE06_gap_on_its_mesh_eV": 6.33, "barrier_range_over_the_middle_atoms_eV": 0.48, "barrier_definition": "The bulk's HSE06 conduction edge, lined up on the electrostatic potential at the slab's middle atoms, less the slab's r²SCAN+rVV10 Fermi level. The range is the span of those atoms' line-ups. That span is between single sites of a thin, relaxed slab, and isn't the mean's error. In 173 test designs the innermost atoms alone moved the mean by at most about 0.25 eV.", "bulk_HSE06_and_r2SCAN_edges_seconds_on_16_CPUs": 168, "crystals": ["BaWO₄ is indexed in I41/a, with a = 5.615 Å, c = 12.570 Å, as DFT relaxed it. It started from the Materials Project's entry mp-19048, which PET-MAD relaxed first."], "structure_relaxed_by_PET_MAD": {"cell_angstrom": [[2.12, 5.199, 0.0], [-12.748, 5.199, 0.0], [0.0, 0.0, 28.778]], "elements": ["Ba", "Ba", "O", "O", "O", "O", "O", "O", "W", "W", "O", "O", "O", "O", "W", "W", "O", "O", "O", "O", "O", "O", "Ba", "Ba", "Ba", "Ba", "O", "O", "O", "O", "O", "O", "W", "W", "O", "O", "O", "O", "W", "W", "O", "O", "O", "O", "O", "O", "Ba", "Ba", "Ru", "Ru", "Ru", "Ru", "Ru", "Ru", "Ru", "Ru", "Ru", "Ru", "Ru", "Ru", "Ru", "Ru", "Ru", "Ru", "Ru", "Ru", "Ru", "Ru", "Ru", "Ru", "Ru", "Ru", "Ru", "Ru", "Ru", "Ru", "Ru", "Ru", "Ru", "Ru", "Ru", "Ru", "Ru", "Ru", "Ru", "Ru", "Ru", "Ru", "Ru", "Ru", "Ru", "Ru", "Ru", "Ru", "Ru", "Ru"], "positions_angstrom": [[-4.735, 4.893, 5.621], [-10.049, 10.092, 5.621], [0.157, 4.12, 5.5], [-7.277, 4.12, 5.5], [-2.626, 3.437, 5.849], [-7.94, 8.636, 5.849], [-2.678, 6.441, 6.377], [-10.112, 6.441, 6.377], [-1.026, 3.404, 6.611], [-6.34, 8.603, 6.611], [-0.538, 1.693, 6.879], [-5.852, 6.892, 6.879], [-5.365, 3.645, 7.792], [-10.678, 8.844, 7.792], [-4.781, 1.962, 7.989], [-10.095, 7.161, 7.989], [-1.059, 4.262, 8.184], [-8.493, 4.262, 8.184], [-3.159, 2.045, 8.727], [-8.473, 7.244, 8.727], [-3.73, 6.19, 9.04], [-11.164, 6.19, 9.04], [-1.073, 0.438, 9.259], [-6.387, 5.637, 9.259], [-2.561, 4.173, 10.487], [-10.016, 4.051, 10.487], [-5.258, 3.953, 11.053], [-10.541, 8.873, 10.97], [-0.479, 2.536, 10.838], [-5.736, 7.679, 10.974], [-0.396, 5.615, 12.218], [-8.103, 5.296, 12.076], [1.074, 2.506, 11.718], [-4.165, 7.886, 11.804], [-3.334, 6.312, 11.9], [-11.068, 6.033, 11.904], [-3.13, 3.12, 13.015], [-8.769, 7.8, 13.249], [-2.836, 1.462, 13.61], [-8.429, 6.097, 13.629], [0.796, 3.018, 13.372], [-6.514, 3.093, 13.5], [-1.387, 1.444, 14.66], [-6.972, 5.971, 14.664], [-2.062, 6.099, 14.661], [-9.724, 5.309, 14.601], [-4.555, 5.124, 14.009], [-12.25, 4.837, 13.997], [-8.788, 7.788, 16.963], [-7.734, 10.37, 16.842], [-10.389, 9.851, 17.02], [-13.019, 9.445, 16.968], [-9.298, 12.567, 16.961], [-11.946, 12.069, 16.862], [-14.68, 11.6, 16.868], [-17.266, 11.25, 17.032], [-13.573, 14.24, 16.964], [-16.214, 13.8, 16.967], [-18.853, 13.381, 16.965], [-17.757, 16.041, 16.88], [-7.565, 8.82, 18.983], [-6.511, 11.343, 18.955], [-9.139, 10.955, 18.991], [-11.821, 10.535, 19.005], [-10.229, 8.314, 19.041], [-10.784, 13.084, 18.994], [-13.418, 12.634, 18.95], [-16.044, 12.258, 19.018], [-14.47, 10.099, 18.999], [-15.01, 14.818, 19.023], [-17.66, 14.439, 18.986], [-18.746, 11.806, 19.018], [-8.786, 7.757, 21.15], [-7.726, 10.357, 21.15], [-10.38, 9.923, 21.15], [-13.035, 9.49, 21.15], [-9.32, 12.523, 21.15], [-11.975, 12.09, 21.15], [-14.63, 11.656, 21.15], [-17.284, 11.223, 21.15], [-13.569, 14.256, 21.15], [-16.224, 13.823, 21.15], [-18.879, 13.389, 21.15], [-17.819, 15.989, 21.15], [-7.547, 8.768, 23.278], [-6.487, 11.368, 23.278], [-9.142, 10.934, 23.278], [-11.797, 10.501, 23.278], [-10.202, 8.335, 23.278], [-10.736, 13.1, 23.278], [-13.391, 12.667, 23.278], [-16.046, 12.234, 23.278], [-14.451, 10.068, 23.278], [-14.986, 14.834, 23.278], [-17.64, 14.4, 23.278], [-18.701, 11.801, 23.278]]}, "structure_relaxed_by_DFT": {"cell_angstrom": [[2.12, 5.199, 0.0], [-12.748, 5.199, 0.0], [0.0, 0.0, 28.778]], "elements": ["Ba", "Ba", "O", "O", "O", "O", "O", "O", "W", "W", "O", "O", "O", "O", "W", "W", "O", "O", "O", "O", "O", "O", "Ba", "Ba", "Ba", "Ba", "O", "O", "O", "O", "O", "O", "W", "W", "O", "O", "O", "O", "W", "W", "O", "O", "O", "O", "O", "O", "Ba", "Ba", "Ru", "Ru", "Ru", "Ru", "Ru", "Ru", "Ru", "Ru", "Ru", "Ru", "Ru", "Ru", "Ru", "Ru", "Ru", "Ru", "Ru", "Ru", "Ru", "Ru", "Ru", "Ru", "Ru", "Ru", "Ru", "Ru", "Ru", "Ru", "Ru", "Ru", "Ru", "Ru", "Ru", "Ru", "Ru", "Ru", "Ru", "Ru", "Ru", "Ru", "Ru", "Ru", "Ru", "Ru", "Ru", "Ru", "Ru", "Ru"], "positions_angstrom": [[-4.735, 4.893, 5.621], [-10.049, 10.092, 5.621], [0.157, 4.12, 5.5], [-7.277, 4.12, 5.5], [-2.626, 3.437, 5.849], [-7.94, 8.636, 5.849], [-2.678, 6.441, 6.377], [-10.112, 6.441, 6.377], [-1.026, 3.404, 6.611], [-6.34, 8.603, 6.611], [-0.538, 1.693, 6.879], [-5.852, 6.892, 6.879], [-5.365, 3.645, 7.792], [-10.678, 8.844, 7.792], [-4.781, 1.962, 7.989], [-10.095, 7.161, 7.989], [-1.059, 4.262, 8.184], [-8.493, 4.262, 8.184], [-3.159, 2.045, 8.727], [-8.473, 7.244, 8.727], [-3.73, 6.19, 9.04], [-11.164, 6.19, 9.04], [-1.073, 0.438, 9.259], [-6.387, 5.637, 9.259], [-2.54, 4.165, 10.547], [-10.012, 4.027, 10.556], [-5.242, 3.913, 10.976], [-10.544, 8.926, 10.94], [-0.459, 2.52, 10.837], [-5.737, 7.674, 10.932], [-0.429, 5.601, 12.107], [-8.053, 5.326, 11.99], [1.102, 2.536, 11.71], [-4.164, 7.881, 11.765], [-3.347, 6.303, 11.878], [-10.986, 6.081, 11.872], [-3.17, 3.09, 12.978], [-8.761, 7.837, 13.146], [-2.858, 1.419, 13.538], [-8.415, 6.135, 13.545], [0.807, 3.036, 13.36], [-6.525, 3.126, 13.443], [-1.4, 1.402, 14.575], [-6.965, 6.032, 14.588], [-2.079, 6.026, 14.568], [-9.718, 5.343, 14.495], [-4.589, 5.112, 13.968], [-12.225, 4.88, 13.942], [-8.798, 7.784, 16.903], [-7.723, 10.383, 16.801], [-10.396, 9.846, 16.952], [-13.031, 9.446, 16.903], [-9.291, 12.578, 16.901], [-11.968, 12.074, 16.813], [-14.668, 11.615, 16.82], [-17.253, 11.27, 16.959], [-13.582, 14.258, 16.9], [-16.23, 13.774, 16.91], [-18.857, 13.378, 16.901], [-17.766, 16.035, 16.832], [-7.573, 8.789, 18.917], [-6.506, 11.372, 18.904], [-9.158, 10.95, 18.919], [-11.838, 10.516, 18.925], [-10.22, 8.322, 18.944], [-10.77, 13.097, 18.901], [-13.413, 12.671, 18.895], [-16.054, 12.251, 18.94], [-14.48, 10.07, 18.934], [-15.009, 14.832, 18.939], [-17.67, 14.428, 18.903], [-18.734, 11.813, 18.924], [-8.786, 7.755, 21.03], [-7.725, 10.354, 21.03], [-10.38, 9.921, 21.03], [-13.035, 9.488, 21.03], [-9.32, 12.52, 21.03], [-11.975, 12.087, 21.03], [-14.629, 11.654, 21.03], [-17.284, 11.221, 21.03], [-13.569, 14.253, 21.03], [-16.224, 13.82, 21.03], [-18.879, 13.387, 21.03], [-17.818, 15.986, 21.03], [-7.547, 8.766, 23.158], [-6.487, 11.365, 23.158], [-9.142, 10.932, 23.158], [-11.797, 10.498, 23.158], [-10.202, 8.332, 23.158], [-10.736, 13.098, 23.158], [-13.391, 12.665, 23.158], [-16.046, 12.232, 23.158], [-14.451, 10.065, 23.158], [-14.986, 14.831, 23.158], [-17.64, 14.398, 23.158], [-18.701, 11.798, 23.158]]}, "notes_on_the_results": {"warnings": ["The ceramic's top, from which the height is taken, is at its highest O, and 0.31 Å above the bare face's. Of the atoms in its outer 1 Å, 4 of 6 O have risen by 0.22 to 0.67 Å, 2 of 2 W have risen by 0.38 to 0.39 Å and 2 of 2 Ba have sunk by 0.16 to 0.19 Å. The rest have kept their heights within 0.1 Å."]}, "run_times": ["search of a film's placings with PET-MAD (96 atoms): 108 s on 16 vCPUs (Intel Xeon).", "r²SCAN+rVV10 relaxation of a slab, 5 runs (48 to 96 atoms): 71 to 307 s each on 16 vCPUs (AMD EPYC, Intel Xeon).", "r²SCAN+rVV10 levels of a slab (96 atoms): 68 s on 16 vCPUs (AMD EPYC)."]}